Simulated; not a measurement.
{"formula": "La4ScAg", "space_group": "P4/mmm", "property": "magnetic ground state among collinear orders", "method": {"name": "r²SCAN", "program": "dft", "known_error": "On metals with no moment on V to Ni or in an f shell in our tests, it told rightly whether a magnet has a net moment or is an antiferromagnet in 4 of 7, gave moments to 7 of 18 that have no magnetic order, and made weak magnets' moments several times too large. Its competing phases and elements may have used any of our builds. Put on one zero, their energies agreed within 0.13 meV per atom in nine of ten, but about one magnetic run in fifty ended in another state."}, "notes": ["The moments are spins alone, and a site's is that within a sphere whose radius is about 0.4 of its atom's shortest bond.", "A label such as La1 counts that element's sites, in the structure's order.", "r²SCAN can give a metal moments that are too large, or that the real one lacks, and can choose the wrong order."], "caution": "Some of these results are doubtful; see the notes after them.", "values": {"magnetic_order": "ferrimagnetic", "kind_of_order_is_decided_in_this_method": true, "net_moment_μB_per_formula_unit": 0.31, "magnetisation_T": 0.019, "site_moments_μB": {"La1": 0.28, "La2": 0.05, "Sc": -0.8, "Ag": -0.04}, "spin_polarisation_at_fermi_level_percent": -20, "list_of_orders": [{"order": "parallel spins on Sc", "energy_meV_per_magnetic_atom": 0}, {"order": "spins opposed in none of the Sc–Sc pairs at 3.76 Å, half of the La1–La1 pairs at 3.88 Å and all of the La1–Sc pairs at 5.00 Å", "energy_meV_per_magnetic_atom": 45}, {"order": "spins opposed in none of the Sc–Sc pairs at 3.76 Å, all of the La1–La1 pairs at 3.88 Å and all of the La1–Sc pairs at 5.00 Å", "energy_meV_per_magnetic_atom": 90}]}, "structure": {"cell": {"a": 3.758, "c": 13.872}, "sites": [["La", "2g", 0, 0, 0.3602], ["La", "2h", 0.5, 0.5, 0.1692], ["Sc", "1a", 0, 0, 0], ["Ag", "1d", 0.5, 0.5, 0.5]], "relaxed_in": "r²SCAN", "starting_structure": "a calculated one from the Alexandria database"}, "ground_state": {"method": "r²SCAN", "program": "dft", "energy_above_hull_meV_per_atom": 39}, "notes_on_the_results": {"notes": ["By their coarse meshes of k-points, the list's energies can be several meV off.", "The polarisation is averaged over about 0.1 eV, and is negative since it favours the minority spin.", "The largest moments, on Sc, are outweighed by an opposed spin that is spread over the other atoms and between them.", "This is the lowest state found from eight collinear starts. The list's distances and energies, per Sc, are from rougher runs with fewer k-points, on the structure relaxed from parallel spins. With the two compared states relaxed and with the full k-points, the best other state of short period whose large spins aren't parallel (spins opposed in none of the Sc–Sc pairs at 3.76 Å, all of La1–La1 at 3.88 Å and all of La1–Sc at 5.00 Å) lies 88 meV per Sc higher. An order that turns over less often, as with two layers up and two down, or unevenly, as with one spin in four, lies closer to parallel spins, at +45 meV per Sc in the rougher runs, but isn't counted as the best other state. The list leaves out further states, from +131 up."]}}